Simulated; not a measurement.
{"formula": "SrRu2O6", "space_group": "P-31m", "property": "lattice thermal conductivity", "of": {"temperature_K": 300}, "method": {"name": "the phonons' Boltzmann equation with three-phonon, four-phonon and isotope scattering but none by spins, and wave-like tunnelling between branches, on forces from r²SCAN", "program": "The DFT code, phono3py 4.13 and FourPhonon 1.3, with our own scripts for the force constants", "known_error": "In our test of r²SCAN near 300 K on 44 crystals that are bonded in three dimensions, it lay typically 13% above single crystals' measured values and 50% above polycrystals', and one in ten was off by a factor of 2. None of those was a metal or a magnet, or held hydrogen."}, "notes": ["The crystal is taken as perfectly ordered, and any mixing of its elements on one kind of site, as in a solid solution, would usually lower the conductivity, and greatly if their masses differ widely.", "The conductivity is a mean over directions, for the perfect lattice as it is at 0 K, whether or not that survives to this temperature.", "The force constants were fitted to the forces in 52 randomly displaced supercells, with Born charges found by perturbation theory with PBEsol+U, on the crystal as relaxed in that.", "The forces are those of its antiferromagnetic order at 0 K. Heat that the spins carry is left out, and so is their scattering of phonons. In our test at 300 K, MnF₂, MnO and MnTe, and NiO and Fe₂O₃ with a U, came out at 0.7 to 1.4 times their measured conductivities, but Cr₂O₃ at 3.4 times.", "The strongest bonds set the cubic forces' share, which says little of a loosely held atom.", "The carriers' medians are weighted by the heat that each mode carries, and that of the free path needn't be the product of the other two. These medians follow whichever modes still carry the heat, so more scattering can raise them.", "The carriers' speed along a direction is only its part that way, and the figures that name no direction are of the mean.", "Branches are counted from the lowest at each wavevector.", "The phonons' mesh has 1,331 wavevectors, and a listed mode's share of the heat is that of all its equivalent wavevectors together. The modes nearest Γ also stand for the longer waves that the mesh misses, so their shares, and those of the lowest frequencies, depend on the mesh.", "Tunnelling between branches is in the conductivity, and is left out of the shares of the heat and of the medians. Tunnelling isn't calculated again for any figure in grains, with one isotope or without four-phonon scattering.", "The grains' walls are taken to scatter every phonon.", "The heat capacity and the diffusivity too are the vibrations' alone.", "Wavevectors q are in the reciprocal axes of the conventional cell.", "The remaining notes are on the crystal's structure and ground state.", "r²SCAN can choose the wrong magnetic order, or give one to a crystal that really has none."], "caution": "The crystal's structure or ground state is in some doubt; see the notes after the results.", "values": {"conductivity_W_per_m_K": 7.1, "conductivity_by_axis_W_per_m_K": {"a": 8.7, "b": 8.7, "c": 3.9}, "isotopically_pure_conductivity_W_per_m_K": 7.2, "conductivity_in_100_nm_grains_W_per_m_K": 5.3, "lattice_thermal_diffusivity_mm2_per_s": 3.1, "isochoric_heat_capacity_MJ_per_m3_K": 2.3, "heat_carriers": {"median_free_path_nm": 22, "median_speed_km_per_s": 2.6, "median_lifetime_ps": 8.9, "percent_of_heat_capacity_that_carries_half_the_heat": 2.9}, "heat_carriers_along_the_best_direction": {"median_speed_km_per_s": 2.2, "median_lifetime_ps": 8.6, "percent_of_heat_capacity_that_carries_half_the_heat": 1.8}, "heat_carriers_along_the_worst_direction": {"median_speed_km_per_s": 1.6, "median_lifetime_ps": 11, "percent_of_heat_capacity_that_carries_half_the_heat": 0.93}, "frequency_below_which_heat_is_carried_cm-1": {"50%": 74, "90%": 216}, "percent_of_heat_by_frequency_cm-1": {"0 to 50": 25, "50 to 100": 46, "100 to 150": 10, "150 to 200": 7, "200 to 250": 1, "250 to 300": 5, "over 300": 5}, "percent_of_heat_by_branch": {"1": 21, "2": 27, "3": 27, "4": 2, "5": 1, "6": 5, "7 to 27": 17}, "modes_that_carry_the_most_heat": [{"branch": 3, "at": "q = (1/11, 0, 0)", "equivalent_wavevectors": 6, "frequency_cm-1": 44, "speed_km_per_s": 6.5, "lifetime_ps": 35, "percent_of_heat": 6.0}, {"branch": 3, "at": "q = (1/11, 0, 1/11)", "equivalent_wavevectors": 12, "frequency_cm-1": 51, "speed_km_per_s": 6.0, "lifetime_ps": 14, "percent_of_heat": 3.4}, {"branch": 2, "at": "q = (1/11, 0, 1/11)", "equivalent_wavevectors": 12, "frequency_cm-1": 26, "speed_km_per_s": 3.4, "lifetime_ps": 32, "percent_of_heat": 2.6}, {"branch": 3, "at": "q = (0, 0, 1/11)", "equivalent_wavevectors": 2, "frequency_cm-1": 24, "speed_km_per_s": 4.2, "lifetime_ps": 100, "percent_of_heat": 2.2}, {"branch": 1, "at": "q = (1/11, 0, 1/11)", "equivalent_wavevectors": 12, "frequency_cm-1": 24, "speed_km_per_s": 2.7, "lifetime_ps": 42, "percent_of_heat": 2.0}, {"branch": 3, "at": "q = (1/11, 1/11, 0)", "equivalent_wavevectors": 6, "frequency_cm-1": 75, "speed_km_per_s": 5.9, "lifetime_ps": 14, "percent_of_heat": 1.4}, {"branch": 2, "at": "q = (1/11, 1/11, 0)", "equivalent_wavevectors": 6, "frequency_cm-1": 36, "speed_km_per_s": 3.2, "lifetime_ps": 46, "percent_of_heat": 1.4}, {"branch": 3, "at": "q = (1/11, 0, 2/11)", "equivalent_wavevectors": 12, "frequency_cm-1": 63, "speed_km_per_s": 4.9, "lifetime_ps": 10, "percent_of_heat": 1.3}], "heat_capacity_weighted_anharmonic_linewidth_percent_of_frequency": 1.3, "cubic_forces_at_classical_thermal_displacements_percent_of_harmonic": 16, "four_phonon_percent_of_heat_carrying_phonons_scattering": 6, "tunnelling_percent_of_conductivity": 3}, "structure": {"cell": {"a": 5.216, "c": 5.254}, "sites": [["Sr", "1a", 0, 0, 0], ["Ru", "2d", "1/3", "2/3", 0.5], ["O", "6k", 0.379, 0, 0.2998]], "relaxed_in": "r²SCAN", "starting_structure": "a calculated one from the Materials Project"}, "ground_state": {"method": "r²SCAN", "program": "dft", "energy_above_hull_meV_per_atom": 0, "magnetic_order": "antiferromagnetic"}, "notes_on_the_results": {"notes": ["The conductivity would be 7% higher without four-phonon scattering, and unchanged in the relaxation-time approximation.", "Our own correction for the longest sound waves, which phono3py's mesh samples poorly, gives 8% of the conductivity.", "A separate calculation of its harmonic spectrum, by frozen waves, found no imaginary mode at its own wavevectors.", "The remaining notes are on the crystal's structure and ground state.", "Without a U, the gap in r²SCAN of a compound with moments on an open d shell can be several times too narrow.", "The ground state leaves out spin–orbit coupling, which is strong on Ru, and can change or remove the moments, and with them the order and any gap."]}, "run_times": {"this_property": ["Drawing of randomly displaced supercells: 1 s on 4 vCPUs (AMD EPYC).", "r²SCAN single point, 56 runs (spin-polarised): from 22 s (54 atoms, 2×2×2 k-mesh) to 6.7 min (90 atoms, 12 k-points) on 16 vCPUs, summing to 1.9 h.", "PBEsol+U single point, 2 runs (18 atoms, spin-polarised): 14 s (196 k-points) and 15 s (48 k-points) on 4 vCPUs (AMD EPYC).", "PBEsol+U relaxation (18 atoms, 48 k-points, spin-polarised, 4 steps): 24 s on 4 vCPUs (AMD EPYC).", "PBEsol+U single point with band energies, 3 runs (18 atoms, 196 k-points, spin-polarised): from 7 s (bands at 36 k-points) to 22 s (bands at 16 k-points) on 16 vCPUs, summing to 39 s.", "PBEsol+U DFPT permittivity and Born charges with their ground state (18 atoms, 108 k-points, 144-point k-mesh for the field's response in a reduced basis, spin-polarised): 85 s on 16 vCPUs (AMD EPYC).", "phono3py and FourPhonon, phonon Boltzmann transport with three-phonon scattering and randomly sampled four-phonon processes, after a fit of force constants to given forces (9 atoms, 1,331 three-phonon q-points): 3.3 min on 16 vCPUs (AMD EPYC).", "Together these used 31 vCPU-hours."]}}